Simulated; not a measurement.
{"formula": "NaAcPdO3", "space_group": "Immm", "property": "orbital make-up of the electronic states", "method": {"name": "r²SCAN, with Löwdin's projections of the states", "program": "our DFT code", "known_error": "In our tests on 61 crystals, our DFT code and VASP agreed within 0.05 eV on a centre and 1 point on a share nine times in ten, but another choice of orbitals often changes a share by 10 to 60% of itself, and typically moves a centre by 0.1 eV, or by 0.3 for an early metal's d and 0.7 for a metal's p."}, "notes": ["Our DFT code projects the states on free atoms' orbitals, made orthogonal by Löwdin's method, and our own script averages over energy, so counts and shares are approximate.", "A shell's centre is the mean energy of the middle 80% of its filled states, over all its element's atoms, and its marks are the means around their 10% and 90% points. Its count includes its share of the bonds, so a formally empty shell has one too.", "What a shell has below the lowest energy that is counted, as in the 2s bands of N, O and F, is left out, so its count can be short.", "Energies are from the valence-band top, and states are counted down to −12 eV. A shell may have gaps between its marks, so its centre is a mean and needn't be a level. Weight in a distant band can pull a mark far out, and the centre too.", "The shares of the highest filled and the lowest empty state are means over any states that are degenerate with them. Those within 0.3 eV can differ, since a flatter band nearby can outweigh that state.", "The rest of the states lies in shells that aren't named, such as most elements' outer s, or in no orbital, as between the atoms. Most metals' empty p shells aren't projected on, so their neighbours' counts and shares take in part of that weight.", "The d shell of Ac is wide enough to take in part of the neighbours' states, so its weight in the filled states can be too high.", "The f shell of Ac is empty in the free atom, so its count is mixed in from other states, and its weight in the filled states depends much on the projection.", "The values leave out spin–orbit coupling."], "caution": "The crystal's structure or ground state is in some doubt; see the notes after the results.", "structure": {"cell": {"a": 4.068, "b": 6.54, "c": 12.645}, "sites": [["Na", "4i", 0, 0, 0.3819], ["Pd", "4g", 0, 0.2561, 0], ["Ac", "4j", 0.5, 0, 0.1702], ["O", "4h", 0, 0.273, 0.5], ["O", "8l", 0, 0.2547, 0.1621]], "relaxed_in": "r²SCAN", "starting_structure": "a calculated one from the Alexandria database"}, "values": {"filled_shells": {"Pd 4d": {"electrons_per_atom": 8.6, "centre_eV": -2.51, "lower_mark_eV": -5.0, "upper_mark_eV": -0.5}, "Ac 6d": {"electrons_per_atom": 1.1, "centre_eV": -3.28, "lower_mark_eV": -5.0, "upper_mark_eV": -1.2}, "Ac 5f": {"electrons_per_atom": 0.5, "centre_eV": -2.57, "lower_mark_eV": -4.7, "upper_mark_eV": -0.7}, "O 2p": {"electrons_per_atom": 4.8, "centre_eV": -2.88, "lower_mark_eV": -5.0, "upper_mark_eV": -0.8}}, "shares_within_0.3_eV_of_the_valence_band_top_percent": {"Pd 4d": 54, "O 2p": 40, "Ac 6d": 1, "Ac 5f": 1, "the rest": 4}, "shares_within_0.3_eV_of_the_conduction_band_bottom_percent": {"Pd 4d": 56, "O 2p": 23, "Ac 5f": 2, "Ac 6d": 2, "the rest": 17}, "shares_of_the_highest_filled_state_percent": {"Pd 4d": 70, "O 2p": 21, "Ac 5f": 1, "the rest": 7}, "shares_of_the_lowest_empty_state_percent": {"Pd 4d": 58, "O 2p": 19, "Ac 6d": 4, "Ac 5f": 2, "the rest": 17}}, "ground_state": {"method": "r²SCAN", "program": "our DFT code", "energy_above_hull_meV_per_atom": 34, "magnetic_order": "none"}, "notes_on_the_results": {"notes": ["The remaining notes are on the crystal's structure and ground state.", "The crystal's relaxation moved far from the starting structure.", "The crystal's relaxation began in space group C2/m with 12 atoms in the primitive cell, and ended within 0.03 Å of the higher symmetry of space group Immm.", "In r²SCAN, a gap as narrow as this crystal's is often half the real one, or less."]}, "run_times": {"this_property": ["Our DFT code, r²SCAN single point with density of states (12 atoms, 8×8×8 k-mesh, 14×14×14 k-mesh for the density of states): 24 s on 16 vCPUs (AMD EPYC)."]}}